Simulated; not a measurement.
{"formula": "AlSe", "space_group": "P6_3/mmc", "property": "electronic permittivity and Born charges", "method": {"name": "HSE06 perturbation theory, with the ions held, on the structure from r²SCAN+rVV10", "program": "dft", "known_error": "In our tests of HSE06 on 19 crystals without moments, the electronic permittivity was typically 2% from the measured one, and at worst 35% too low."}, "notes": ["The indices and the reflectance, at normal incidence, hold well below the gap and above the vibrations, and the polarisability is by Clausius and Mossotti's relation. A single permittivity is a mean over directions, and the single index and the reflectance follow from the mean electronic permittivity. The principal indices are listed lowest first, and the birefringence is their spread.", "Tensors have x along a and y in the plane of a and b, and a Born tensor is that of the atom at its site's listed position, with a row for each direction of the field.", "The structure's stability wasn't tested in HSE06.", "The remaining notes are on the crystal's structure and ground state.", "The gap in r²SCAN+rVV10 is typically 20 to 30% too narrow, by our tests."], "caution": "Some of these results are doubtful; see the notes after them.", "values": {"electronic_permittivity": 5.85, "refractive_index": 2.42, "principal_refractive_indices": [2.202, 2.52, 2.52], "birefringence": 0.319, "reflectance_below_the_gap": 0.172, "electronic_polarisability_Å3_per_formula_unit": 7.39, "electronic_permittivity_tensor": [[6.35, 0, 0], [0, 6.35, 0], [0, 0, 4.85]], "born_charges_e": [{"site": "Al", "mean": 1.72, "tensor": [[2.12, 0, 0], [0, 2.12, 0], [0, 0, 0.94]]}, {"site": "Se", "mean": -1.72, "tensor": [[-2.12, 0, 0], [0, -2.12, 0], [0, 0, -0.94]]}]}, "structure": {"cell": {"a": 3.746, "c": 16.481}, "sites": [["Al", "4f", "1/3", "2/3", 0.1718], ["Se", "4f", "1/3", "2/3", 0.6023]], "relaxed_in": "r²SCAN+rVV10", "starting_structure": "a calculated one from the Alexandria database"}, "ground_state": {"method": "r²SCAN+rVV10", "program": "dft", "energy_above_hull_meV_per_atom": 11, "magnetic_order": "none"}, "notes_on_the_results": {"notes": ["Where the gap without exact exchange is narrow or closed, as it is here, HSE06's electronic permittivity can be far off."]}, "run_times": {"this_property": ["HSE06 single point (8 atoms, 50 k-points): 11 s on 16 vCPUs (Intel Xeon).", "HSE06 DFPT permittivity and Born charges with their ground state (8 atoms, 50 k-points, further k-points of its own for the field's response): 1.9 min on 32 vCPUs (Intel Xeon).", "Together these used 64 vCPU-minutes."]}}